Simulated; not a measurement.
{"formula": "Sr2YAlTe5", "space_group": "Cmc2_1", "property": "point defect", "of": {"defect": "Mg on Y's site"}, "method": {"name": "HSE06 supercell at one k-point, with the atoms held where r²SCAN+rVV10 left them after a search in PBEsol, and corrected for its size", "program": "VASP 6.6.1, with our DFT code for the band gap and the permittivities, and pydefect 0.10.1 for the correction", "known_error": "Only two deep acceptors' levels were checked, which were 0.06 and 0.13 eV deeper than measured; it binds localised holes less deeply than our study in r²SCAN, by up to 2 eV in the widest gaps."}, "notes": ["Charges from +1 to −1 were calculated, in a supercell of 54 atoms whose images lie 11.9 Å apart. There, at one mean-value k-point, away from Γ, VASP relaxed nine defect structures with PBEsol, and then, with r²SCAN+rVV10, the best at each charge that the defect held. A relaxation stops, often at its first step in the second functional, once it is predicted to gain under 4 meV more in the first or 8 meV in the second, and that gain is counted. One that runs out of steps may have up to 50 meV left. The size correction (after Kumagai and Oba) uses a static permittivity of 13.4 to 14.5 by axis.", "This Mg has no valence electron left to give once the defect's charge is −1, so at +1 the further holes are on the host's atoms. Only the nearest neighbours are listed, so longer bonds may be left out.", "The remaining notes are on the crystal's structure and ground state.", "The gap in r²SCAN+rVV10 is typically 20 to 30% too narrow, by our tests.", "With spin–orbit coupling a gap in r²SCAN+rVV10 is usually too narrow, so it needn't be nearer the real one than the gap without."], "caution": "Some of these results are doubtful; see the notes after them.", "structure": {"cell": {"a": 4.361, "b": 19.802, "c": 13.788}, "sites": [["Sr", "4a", 0, 0.1196, 0], ["Sr", "4a", 0, 0.1237, 0.3566], ["Y", "4a", 0, 0.2044, 0.6563], ["Al", "4a", 0, 0.4393, 0.255], ["Te", "4a", 0, 0.0429, 0.6451], ["Te", "4a", 0, 0.2945, 0.0046], ["Te", "4a", 0, 0.3124, 0.3172], ["Te", "4a", 0, 0.3554, 0.6767], ["Te", "4a", 0, 0.5014, 0.4177]], "relaxed_in": "r²SCAN+rVV10", "starting_structure": "a calculated one from the Alexandria database"}, "values": {"host_band_gap_eV": 1.76, "stable_charges": [1, -1], "further_charges_may_be_stable": true, "transition_levels": [{"charges": "+1/-1", "above_valence_band_eV": 0.17, "below_conduction_band_eV": 1.59}]}, "ground_state": {"method": "r²SCAN+rVV10", "program": "our DFT code", "energy_above_hull_meV_per_atom": 9, "magnetic_order": "none"}, "notes_on_the_results": {"notes": ["VASP then ran HSE06 on four of the defect's structures and on the perfect cell, with the atoms held. Those are the states that were stable in r²SCAN or might become so, and the hybrid hasn't tested any other charge. The valence-band top is the perfect cell's highest level, moved by r²SCAN's step from its k-point to the true top, and the gap of 1.8 eV is HSE06's by our DFT code. These values leave out spin–orbit coupling, which narrows the ground state's gap by 0.24 eV.", "As the Fermi level rises through the gap, the defect's charge goes from +1 to −1. (+1/−1) lies 0.17 eV above the valence-band top and 1.59 eV below the conduction-band bottom. It takes more than one electron at once (negative U), and there the charge 0 lies 0.14 eV higher by a hydrogen-like estimate.", "Counting from the valence-band top, the study from r²SCAN+rVV10's energies, in the same gap, has (0/−1) at 0.27 eV. That study's energy at a charge of 0 isn't plain r²SCAN's, whose self-interaction tends to spread a carrier. The trapped hole's energy is taken from its orbital, as calculated in the same structure without that carrier.", "At a charge of −1, it has 6 Te at 2.87 to 3.16 Å, where Y had 6 Te at 3.00 to 3.20 Å. At a charge of +1, it has 6 Te at 2.84 to 3.33 Å and 1 Al at 3.37 Å, where Y had 6 Te at 3.00 to 3.20 Å, and lies 0.6 Å off the site, and 2 Te atoms have moved 0.7 to 0.8 Å towards the defect's site, and two Te have formed a bond of 2.86 Å.", "No starting structure put a second hole into the first one's distortion, so a state with two may lie lower than any here, which would deepen its level or add one.", "A charge of 0 came out stable in r²SCAN, and here its energy is only an estimate, so the level that skips it may be false."]}, "run_times": {"this_property": ["Our DFT code, r²SCAN single point, 2 runs (18 atoms): 27 s (20 k-points) and 69 s (80 k-points) on 4 vCPUs (AMD EPYC).", "Our DFT code, r²SCAN single point with band energies (18 atoms, 20 k-points, bands at 54 k-points): 29 s on 16 vCPUs (AMD EPYC).", "Our DFT code, r²SCAN single point with band energies, 3 runs (18 atoms): from 31 s (20 k-points, bands at 10 k-points) to 64 s (60 k-points, bands at 4 k-points) on 4 vCPUs, summing to 2.1 min.", "Our DFT code, HSE06 single point (18 atoms, 24 k-points): 4.6 min on 32 vCPUs (Intel Xeon).", "Our DFT code, r²SCAN DFPT Γ-point phonons, permittivity and Born charges with their ground state (18 atoms, 24 k-points, 162-point k-mesh for the density and further k-points of its own for the field's response): 4.7 min on 16 vCPUs (Intel Xeon).", "pydefect, finite-size charge corrections, 17 runs: 2 to 3 s each on 4 vCPUs (AMD EPYC), summing to 38 s.", "Its runs, timed or not, include those on the perfect crystal, and the semilocal search for the defect's structures."]}}